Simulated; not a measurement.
{"formula": "CsK2FeH6", "space_group": "I4/mmm", "property": "effective masses", "method": {"name": "r²SCAN without spin–orbit coupling or phonons, as the bare bands' conductivity masses, averaged over each edge's carriers at 300 K", "program": "The DFT code and BoltzTraP2 26.3.1", "known_error": "We have no test on magnets or on bands as narrow as its holes', whose masses depend strongly on the functional, and whose real carriers often hop as small polarons."}, "notes": ["A carrier's mass is the harmonic mean over directions.", "The distance to the next band is the least at one k-point, among the states within 0.1 eV of the edge.", "The moments are held in their order, which a real crystal may have lost at 300 K. Another order, even of nearly the same energy, can halve or double a heavy mass.", "Values are capped at 50 mₑ. A heavier mass is only rough, and the interpolation's noise can make it far too light.", "The remaining notes are on the crystal's structure and ground state.", "r²SCAN can choose the wrong magnetic order, or give one to a crystal that really has none.", "r²SCAN puts the magnetic metals Cr, Fe and Co too low in energy beside many of their compounds, so this crystal's energy above the hull may be too high."], "caution": "Some of these results are doubtful; see the notes after them.", "values": {"electron_mass_mₑ": 2.7, "electron_masses_by_direction_mₑ": {"in the ab plane": 1.8, "along c": "over 50"}, "electron_density_of_states_mass_mₑ": 4.5, "effective_density_of_conduction_states_at_300_K_per_cm3": 2.4e+20, "distance_to_the_next_conduction_band_of_its_spin_eV": 0.2, "hole_mass_mₑ": "over 50", "hole_masses_by_direction_mₑ": {"in the ab plane": 43, "along c": "over 50"}, "hole_density_of_states_mass_mₑ": 38, "effective_density_of_valence_states_at_300_K_per_cm3": 5.8e+21, "distance_to_the_next_valence_band_of_its_spin_eV": 0.0}, "structure": {"cell": {"a": 5.739, "c": 9.253}, "sites": [["Cs", "2a", 0, 0, 0], ["K", "4d", 0, 0.5, 0.25], ["Fe", "2b", 0, 0, 0.5], ["H", "4e", 0, 0, 0.3244], ["H", "8j", 0.2218, 0.5, 0]], "relaxed_in": "r²SCAN", "starting_structure": "a calculated one, made by putting other elements into a structure from the Materials Project or the Crystallography Open Database and relaxing it with the learned potential PET-OMat"}, "ground_state": {"method": "r²SCAN", "program": "dft", "energy_above_hull_meV_per_atom": 33, "magnetic_order": "antiferromagnetic"}, "notes_on_the_results": {"notes": ["Electrons: 1.83 mₑ in the ab plane and 300 along c, with a harmonic mean of 2.74. Their density-of-states mass, with all bands and valleys, is 4.53 mₑ. At the edge's own wavevector, the next band of its spin lies 1.11 eV higher. Among the states within 0.1 eV of the edge, that vertical distance falls to about 0.20 eV.", "Holes: 43.3 mₑ in the ab plane and 1000 along c, with a harmonic mean of 64. Their density-of-states mass, with all bands and valleys, is 37.7 mₑ. At the edge's own wavevector, the next band of its spin lies 0.03 eV lower. Among the states within 0.1 eV of the edge, that vertical distance falls to zero.", "The gap of these bands, 1.16 eV, is well under HSE06's, 3.08, but HSE06 can overstate the gaps of such compounds, so either may be the nearer.", "The magnetic cell is twice as large as the crystal's primitive cell. That folds the bands, so the next band can be the same one, brought from another wavevector.", "The remaining notes are on the crystal's structure and ground state.", "Without a U, the gap in r²SCAN of a compound with moments on an open d shell can be several times too narrow."]}, "run_times": {"this_property": ["r²SCAN single point with band energies, 5 runs (20 atoms, 128 k-points, spin-polarised): from 35 s (bands at 5 k-points) to 80 s (bands at 320 k-points) on 16 vCPUs (Intel Xeon), summing to 4.8 min.", "BoltzTraP2, band interpolation and Boltzmann transport (20 atoms, 8 bands, 133 irreducible k-points): 5 s on 4 vCPUs (AMD EPYC).", "Together these used 78 vCPU-minutes."]}}